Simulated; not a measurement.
{"material": "amorphous SiO₂/largely crystalline HfO₂ with an oxide layer of Tm, at 3.6×10¹⁴ cations/cm²", "family": "thinner and thicker dipole layers between amorphous silica and largely crystalline hafnia", "design": {"dopant": "Tm", "codopant": null, "share": 50, "cations": 4}, "added_cations_1e14_per_cm2": {"Tm": 3.63}, "method": "Learned potentials made this structure. NEP89 quenched the two films, and PET-MAD relaxed them, and then, with every mass set to 25 u, melted the middle of the stack at 5000 K, held it at 3200 K for 4.5 ps, cooled it to 1400 K in 9 ps and then to 100 K, and relaxed it. r²SCAN in our DFT code at 500 eV (PAW, Γ point, dipole correction) then relaxed it for up to 12 steps, towards 0.12 eV/Å. Atoms tagged 0 stayed where the potentials put them, and those tagged 2 moved as one body. The undoped stacks' and crystalline oxides' values were calculated beforehand in our DFT code, with the same PAW files. A threshold shift is the vacuum step of a blank, which is the same stack with a layer of HfO₂, less this stack's. The learned potential is poor for open 4f shells, so it melted Lu in place of Tm, and only the DFT relaxation tells the two apart. There Tm is trivalent, with its 4f electrons held in the core, so their levels are left out of the gap. The blank's layer has as many cations as this one. What HSE06 adds to the blank is taken from a blank with eight. No cell was tested for whether bonds still join the silica to the hafnia.", "check_against_measurements": "At this dose the method failed its check. With La, Al and Y, mean shifts from the blank were 0.165 V off, where predicting no shift gives 0.166, though the three came out in the measured order. From the stack with no layer, which wasn't the check's zero, they were 0.05 V off. The measured values were interpolated or scaled from other doses, and the other elements and quantities are unchecked at this one. No measured shift was compared for Tm.", "limits": "There is no silicon channel, gate metal or fixed charge, and the layer was put at the interface by hand. The potentials have no explicit long-range electrostatics. PET-MAD's energies favour large dipoles more than r²SCAN's do, so it probably exaggerates differences between layers. The slab's free faces can set its gap. The melt's height is fixed by an assumed volume for each oxide, which the added thickness mostly repeats.", "note": "This is one small glass. Its step scatters from glass to glass by 0.6 to 1.2 V, depending on the layer, so only the mean of many is a prediction. A state's shares are as our DFT code divides it among the atoms, and another division would give other shares.", "caution": "Some of these results are doubtful; see the notes after them.", "zero_of_the_shifts": "The blank only adds HfO₂ to HfO₂, which should shift nothing, yet its vacuum step lies 0.21 ± 0.05 V from that of the stack with no layer, for an unknown cause. So the zero of these shifts is unsure by about that much, and those from the blank were mostly more negative than the measured ones. This layer's mean shift is negative from the blank and positive from the stack with no layer, so the calculation doesn't show which way it moves a threshold.", "threshold_shift_of_all_cells_V": {"mean": -0.012, "standard_error": 0.068, "cells": 128, "mean_from_the_stack_with_no_layer": 0.201}, "r2SCAN": {"vacuum_step_hafnia_less_silica_eV": -2.38, "slab_gap_eV": 3.906, "highest_filled_state_shares": {"O": 0.96, "Si": 0.03, "Hf": 0.0, "Tm": 0.01}, "lowest_empty_state_shares": {"O": 0.46, "Si": 0.0, "Hf": 0.48, "Tm": 0.05}, "threshold_shift_V": 1.261, "largest_force_left_eV_per_angstrom": 0.097, "dopants": {"Tm": {"effective_coordination_number": 4.96, "oxygen_bond_angstrom": 2.225, "share_of_its_oxygens_on_Si": 0.56, "share_of_its_oxygens_on_Hf": 0.61}}, "Si_O_Si_bridges": 42, "oxygens_on_one_Si": 12, "O_O_bonds": 0}, "HSE06_on_that_structure": {"vacuum_step_hafnia_less_silica_eV": -2.511, "slab_gap_eV": 4.989}, "structure_from_the_learned_potentials": {"cell_angstrom": [10.5, 10.5, 28.0], "elements": "O O O O Si O O Si O O O Si O O Si O O Si O O O O O O O O O O Si O Si O Si O O Si O Si O O O O Si O Si O O Si O O Si Si Si O O Si O O O O O Si Si O Si Si O Si Si Si O O O O O O O O O O O Hf Hf O Hf Hf O O O O O O O O O O O O O Hf O Hf O Hf O O O Hf O O O O Hf O O O O O Hf O Hf O Hf Hf Hf Hf Hf Hf Hf Hf O O O Hf Hf O O Hf O O O Hf O Hf O O Tm O Tm O Tm O O Tm", "tags": "1011110101001111001100110100100110001000100101010101011100000001010010011121111122212121112221212222221212111222111122121121111121221222222211121111111111", "positions_angstrom": [[0.979, 1.618, 10.281], [8.316, 8.392, 5.628], [2.324, 3.562, 11.163], [10.374, 2.942, 12.254], [7.811, 4.673, 14.126], [4.108, 2.062, 9.855], [6.318, 6.711, 5.45], [4.022, 9.126, 15.746], [1.421, 1.264, 5.703], [5.899, 0.436, 10.722], [6.534, 1.057, 6.128], [5.37, 5.598, 6.141], [3.581, 9.793, 10.313], [4.142, 4.895, 9.686], [8.848, 9.269, 11.674], [0.451, 5.804, 12.642], [9.181, 1.003, 5.77], [1.27, 0.757, 9.0], [7.452, 9.749, 12.414], [8.034, 1.714, 11.576], [0.269, 9.429, 5.904], [5.67, 9.144, 5.936], [0.229, 0.15, 15.238], [3.237, 7.487, 9.196], [2.613, 5.385, 7.744], [4.218, 5.407, 16.839], [7.86, 4.992, 8.306], [8.038, 2.604, 7.486], [3.887, 3.545, 10.621], [3.978, 0.631, 5.904], [2.709, 4.539, 6.36], [9.7, 6.154, 10.216], [2.381, 8.644, 10.001], [3.137, 3.019, 6.657], [5.168, 0.045, 8.202], [8.206, 8.943, 8.528], [1.278, 9.646, 9.371], [0.126, 0.5, 6.287], [1.202, 4.577, 5.768], [2.591, 0.856, 8.073], [5.538, 9.189, 16.359], [9.595, 8.329, 7.95], [6.825, 8.054, 6.211], [4.812, 3.65, 11.914], [2.78, 1.459, 6.572], [4.186, 7.626, 15.022], [8.992, 4.563, 5.966], [0.059, 6.804, 11.451], [10.44, 6.802, 5.976], [8.07, 4.132, 12.62], [10.389, 5.257, 6.449], [1.307, 2.4, 11.67], [3.793, 6.082, 8.585], [1.911, 1.489, 12.852], [9.072, 3.662, 10.128], [6.79, 0.733, 12.049], [3.939, 5.173, 5.472], [8.042, 10.459, 7.963], [7.034, 8.044, 7.84], [0.086, 0.824, 7.899], [4.993, 6.322, 7.542], [9.786, 8.22, 6.334], [7.77, 4.099, 6.956], [10.018, 10.08, 12.407], [9.235, 4.966, 9.175], [4.624, 0.474, 9.731], [6.305, 4.276, 6.298], [5.329, 0.082, 6.579], [8.87, 3.089, 11.633], [7.97, 1.132, 6.851], [10.423, 5.112, 8.083], [1.398, 7.722, 11.012], [1.046, 7.234, 15.05], [9.878, 3.656, 18.886], [5.869, 7.152, 22.496], [9.923, 7.049, 18.946], [4.635, 3.644, 18.865], [10.161, 1.942, 16.962], [5.167, 0.203, 18.779], [1.936, 6.879, 18.178], [8.631, 1.901, 20.734], [1.911, 8.898, 22.123], [4.498, 0.149, 21.023], [2.238, 1.704, 16.792], [9.745, 3.651, 21.023], [5.626, 5.398, 18.315], [5.91, 5.396, 20.54], [5.025, 2.479, 16.568], [7.073, 3.94, 18.091], [10.45, 8.818, 17.088], [8.311, 7.147, 22.549], [3.059, 0.149, 22.547], [3.382, 5.399, 20.735], [6.036, 1.36, 13.307], [0.618, 7.151, 22.495], [9.655, 5.439, 16.936], [5.869, 3.648, 22.498], [0.661, 8.897, 20.538], [3.059, 3.648, 22.55], [1.911, 5.398, 22.122], [8.31, 0.148, 22.547], [7.163, 8.898, 22.124], [2.913, 8.76, 16.91], [1.911, 1.896, 22.123], [1.963, 3.641, 18.496], [0.659, 5.399, 20.536], [9.38, 7.762, 12.183], [1.331, 8.905, 18.531], [4.933, 7.239, 18.895], [3.382, 1.9, 20.734], [8.633, 8.898, 20.734], [8.631, 5.4, 20.733], [8.904, 7.42, 17.24], [6.923, 6.696, 17.14], [8.714, 3.718, 15.124], [8.453, 8.579, 15.493], [8.31, 3.65, 22.55], [5.909, 1.891, 20.541], [2.654, 6.75, 16.243], [0.659, 1.89, 20.539], [3.26, 3.471, 16.805], [6.245, 4.868, 14.493], [7.162, 1.897, 22.125], [5.969, 8.938, 18.364], [2.01, 1.158, 14.807], [0.684, 5.254, 18.381], [1.072, 1.756, 18.482], [8.76, 3.389, 17.151], [4.496, 3.65, 21.027], [5.935, 2.055, 18.236], [3.059, 7.148, 22.548], [5.91, 8.896, 20.54], [2.157, 0.115, 18.864], [9.748, 0.15, 21.021], [7.162, 5.398, 22.125], [3.382, 8.899, 20.733], [0.619, 3.651, 22.492], [4.497, 7.151, 21.024], [5.869, 0.15, 22.496], [0.618, 0.149, 22.495], [10.068, 0.181, 18.819], [9.263, 0.073, 16.963], [8.442, 6.158, 14.431], [9.748, 7.149, 21.021], [1.658, 4.93, 16.263], [7.7, 1.474, 17.337], [5.032, 3.081, 13.836], [7.907, 9.111, 18.03], [0.109, 5.354, 14.632], [3.451, 10.307, 14.836], [6.532, 7.24, 15.13], [3.08, 3.01, 14.792], [8.409, 9.061, 10.118], [10.214, 8.858, 14.196]]}, "structure_after_r2SCAN": {"cell_angstrom": [10.5, 10.5, 28.0], "elements": "O O O O Si O O Si O O O Si O O Si O O Si O O O O O O O O O O Si O Si O Si O O Si O Si O O O O Si O Si O O Si O O Si Si Si O O Si O O O O O Si Si O Si Si O Si Si Si O O O O O O O O O O O Hf Hf O Hf Hf O O O O O O O O O O O O O Hf O Hf O Hf O O O Hf O O O O Hf O O O O O Hf O Hf O Hf Hf Hf Hf Hf Hf Hf Hf O O O Hf Hf O O Hf O O O Hf O Hf O O Tm O Tm O Tm O O Tm", "tags": "1011110101001111001100110100100110001000100101010101011100000001010010011121111122212121112221212222221212111222111122121121111121221222222211121111111111", "positions_angstrom": [[1.013, 1.744, 10.182], [8.316, 8.392, 5.628], [2.474, 3.635, 11.108], [10.538, 2.948, 12.22], [8.266, 4.875, 13.9], [4.201, 2.062, 9.834], [6.318, 6.711, 5.45], [4.631, 9.309, 15.28], [1.421, 1.264, 5.703], [5.993, 0.406, 10.725], [6.534, 1.057, 6.128], [5.37, 5.598, 6.141], [3.646, 9.81, 10.316], [4.225, 4.918, 9.648], [8.976, 9.302, 11.596], [0.613, 5.736, 12.339], [9.181, 1.003, 5.77], [1.27, 0.757, 9.0], [7.602, 9.718, 12.43], [8.219, 1.652, 11.478], [0.269, 9.429, 5.904], [5.67, 9.144, 5.936], [0.84, 0.305, 14.879], [3.255, 7.506, 9.169], [2.613, 5.385, 7.744], [4.811, 5.595, 16.401], [7.86, 4.992, 8.306], [8.038, 2.604, 7.486], [4.032, 3.562, 10.566], [3.978, 0.631, 5.904], [2.709, 4.539, 6.36], [9.643, 6.22, 10.155], [2.454, 8.686, 9.973], [3.137, 3.019, 6.657], [5.168, 0.045, 8.202], [8.206, 8.943, 8.528], [1.307, 9.67, 9.402], [0.126, 0.5, 6.287], [1.202, 4.577, 5.768], [2.591, 0.856, 8.073], [6.148, 9.399, 15.888], [9.595, 8.329, 7.95], [6.825, 8.054, 6.211], [5.058, 3.68, 11.77], [2.78, 1.459, 6.572], [4.785, 7.818, 14.557], [8.992, 4.563, 5.966], [0.134, 6.829, 11.298], [10.44, 6.802, 5.976], [8.2, 4.12, 12.462], [10.389, 5.257, 6.449], [1.455, 2.463, 11.552], [3.793, 6.082, 8.585], [2.177, 1.494, 12.602], [9.216, 3.632, 10.068], [6.958, 0.716, 11.992], [3.939, 5.173, 5.472], [8.042, 10.459, 7.963], [7.034, 8.044, 7.84], [0.086, 0.824, 7.899], [4.993, 6.322, 7.542], [9.786, 8.22, 6.334], [7.77, 4.099, 6.956], [10.191, 10.184, 12.124], [9.235, 4.966, 9.175], [4.701, 0.48, 9.735], [6.305, 4.276, 6.298], [5.329, 0.082, 6.579], [9.043, 3.036, 11.553], [7.97, 1.132, 6.851], [10.423, 5.112, 8.083], [1.479, 7.783, 11.001], [1.655, 7.303, 14.604], [10.506, 3.852, 18.462], [6.52, 7.343, 22.028], [10.557, 7.258, 18.479], [5.242, 3.829, 18.388], [10.812, 2.141, 16.513], [5.813, 0.388, 18.303], [2.57, 7.065, 17.733], [9.283, 2.091, 20.266], [2.563, 9.088, 21.655], [5.149, 0.34, 20.555], [2.956, 1.847, 16.467], [10.397, 3.841, 20.555], [6.247, 5.616, 17.822], [6.561, 5.586, 20.072], [5.652, 2.728, 16.075], [7.675, 4.13, 17.674], [11.066, 8.971, 16.606], [8.962, 7.337, 22.081], [3.711, 0.339, 22.079], [4.034, 5.59, 20.267], [6.318, 1.399, 13.266], [1.27, 7.341, 22.027], [10.26, 5.61, 16.524], [6.52, 3.839, 22.03], [1.313, 9.087, 20.07], [3.711, 3.839, 22.082], [2.562, 5.589, 21.654], [8.962, 0.338, 22.079], [7.815, 9.088, 21.656], [3.525, 8.932, 16.44], [2.563, 2.087, 21.655], [2.572, 3.813, 18.123], [1.311, 5.59, 20.068], [9.562, 7.831, 12.106], [1.933, 9.062, 18.062], [5.543, 7.432, 18.441], [4.034, 2.09, 20.266], [9.285, 9.088, 20.266], [9.282, 5.59, 20.265], [9.509, 7.598, 16.77], [7.502, 6.974, 16.708], [9.194, 3.874, 14.81], [9.087, 8.794, 15.06], [8.962, 3.84, 22.082], [6.561, 2.081, 20.073], [3.279, 6.93, 15.789], [1.31, 2.08, 20.071], [3.836, 3.681, 16.465], [6.734, 5.219, 14.277], [7.814, 2.087, 21.657], [6.608, 9.11, 17.886], [2.611, 1.321, 14.505], [1.314, 5.447, 17.934], [1.704, 1.904, 18.048], [9.366, 3.537, 16.793], [5.148, 3.84, 20.559], [6.539, 2.247, 17.748], [3.711, 7.339, 22.08], [6.562, 9.087, 20.072], [2.773, 0.256, 18.44], [10.399, 0.34, 20.553], [7.814, 5.589, 21.657], [4.034, 9.089, 20.265], [1.271, 3.841, 22.024], [5.149, 7.341, 20.556], [6.521, 0.34, 22.028], [1.27, 0.339, 22.027], [10.702, 0.344, 18.351], [9.876, 0.247, 16.498], [9.005, 6.304, 14.163], [10.399, 7.34, 20.553], [2.264, 5.097, 15.937], [8.322, 1.667, 16.911], [5.595, 3.287, 13.688], [8.54, 9.309, 17.584], [0.648, 5.403, 14.354], [4.03, 10.47, 14.373], [7.156, 7.58, 14.603], [3.554, 3.206, 14.444], [8.392, 9.056, 10.111], [10.869, 9.013, 13.799]]}, "notes_on_the_results": {"known_limit": "Where our DFT code holds a lanthanide's 4f shell in the core, it uses pslibrary's PAW files with an added f projector. That projector was set by agreement with VASP, so a repeat in VASP isn't wholly independent. "}, "run_times": ["melt and quench of 2 cells with the learned potential PET-MAD, 64 runs (154 atoms): 1,906 to 5,126 s each on 4 vCPUs (AMD EPYC, Intel Xeon).", "r²SCAN relaxation in our DFT code, 128 runs (154 atoms): 114 to 823 s each on 16 vCPUs (AMD EPYC, Intel Xeon).", "HSE06 single point in our DFT code, 4 runs (154 atoms): 477 to 564 s each on 16 vCPUs (AMD EPYC)."]}